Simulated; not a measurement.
{"formula": "Ca3Cr2Si3O12", "space_group": "Ia-3d", "property": "magnetic order and moments", "units": {"net spin moment": "μB per formula unit", "spin moment of Cr": "μB"}, "notes": ["An atom's calculated moment is the spin within a sphere whose radius is about 0.4 of its shortest bond. That isn't what is measured: in an ionic crystal it leaves out part of the ion's spin, a tenth in one test. So no difference from a measured moment is worked out.", "The measured volume is a single paper's, mostly at room temperature, and other papers' can differ from it by 1 or 2%.", "A ground state's magnetic order is among collinear orders.", "A ground state's net spin moment is of the spins alone.", "A ground state's spin moment of Cr is of the spin within an atomic sphere.", "A hybrid's magnetic order is among a few collinear orders from r²SCAN's search.", "The starting structure is a measured one from the Crystallography Open Database, with 80 atoms in the primitive cell.", "The ground states with a U are in r²SCAN+U (U = 1 eV on Cr) and PBE+U (U = 2.8 eV on Cr).", "Each ground state has the lowest of a few collinear magnetic orders, which needn't be the real crystal's.", "A method without structure_from relaxed the crystal itself. Its time sums all of its runs on this crystal, with any search of magnetic orders. A method with structure_from starts from that ground state, whose runs its time leaves out, and so does one with relaxed_again_from, which then relaxes the crystal by its own method. Runs on elements and free atoms, which many crystals share, are mostly left out too. Machines differ, so like runs' times can differ severalfold. K-points are counted before symmetry."], "calculated": {"the local density approximation": [{"method": "LDA", "program": "our DFT code", "qualified_as": {"net spin moment": "in its own antiferromagnetic order"}, "values": {"magnetic order": "antiferromagnetic", "net spin moment": 0.0, "spin moment of Cr": 2.31}, "volume_above_measured_percent": -4.0, "vCPU_hours": 2.0, "longest_run": "Our DFT code, LDA single point (80 atoms, 4×4×4 k-mesh, spin-polarised): 54 s on 16 vCPUs (AMD EPYC)"}], "GGAs": [{"method": "AM05", "program": "VASP 6.6.1", "qualified_as": {"net spin moment": "in its own antiferromagnetic order"}, "values": {"magnetic order": "antiferromagnetic", "net spin moment": 0.0, "spin moment of Cr": 2.38}, "volume_above_measured_percent": -0.1}, {"method": "BLYP", "program": "our DFT code", "qualified_as": {"net spin moment": "in its own antiferromagnetic order"}, "values": {"magnetic order": "antiferromagnetic", "net spin moment": 0.0, "spin moment of Cr": 2.42}, "volume_above_measured_percent": 5.5, "vCPU_hours": 2.7, "longest_run": "Our DFT code, BLYP single point with band energies (80 atoms, 4×4×4 k-mesh, bands at 12 k-points, spin-polarised): 92 s on 16 vCPUs (AMD EPYC)"}, {"method": "PBE", "program": "our DFT code", "qualified_as": {"net spin moment": "in its own antiferromagnetic order"}, "values": {"magnetic order": "antiferromagnetic", "net spin moment": 0.0, "spin moment of Cr": 2.4}, "volume_above_measured_percent": 2.9, "vCPU_hours": 2.3, "longest_run": "Our DFT code, PBE relaxation (80 atoms, 3×3×3 k-mesh, spin-polarised, 6 steps): 52 s on 16 vCPUs (AMD EPYC)"}, {"method": "PBEsol", "program": "our DFT code", "qualified_as": {"net spin moment": "in its own antiferromagnetic order"}, "values": {"magnetic order": "antiferromagnetic", "net spin moment": 0.0, "spin moment of Cr": 2.36}, "volume_above_measured_percent": -0.7, "vCPU_hours": 2.2, "longest_run": "Our DFT code, PBEsol single point (80 atoms, 4×4×4 k-mesh, spin-polarised): 64 s on 16 vCPUs (AMD EPYC)"}, {"method": "revPBE", "program": "our DFT code", "qualified_as": {"net spin moment": "in its own antiferromagnetic order"}, "values": {"magnetic order": "antiferromagnetic", "net spin moment": 0.0, "spin moment of Cr": 2.43}, "volume_above_measured_percent": 5.3, "vCPU_hours": 2.0, "longest_run": "Our DFT code, revPBE single point (80 atoms, 4×4×4 k-mesh, spin-polarised): 40 s on 16 vCPUs (AMD EPYC)"}, {"method": "RPBE", "program": "our DFT code", "qualified_as": {"net spin moment": "in its own antiferromagnetic order"}, "values": {"magnetic order": "antiferromagnetic", "net spin moment": 0.0, "spin moment of Cr": 2.44}, "volume_above_measured_percent": 6.2, "vCPU_hours": 2.3, "longest_run": "Our DFT code, RPBE single point (80 atoms, 4×4×4 k-mesh, spin-polarised): 56 s on 16 vCPUs (AMD EPYC)"}], "GGAs with dispersion forces": [{"method": "BEEF-vdW", "program": "VASP 6.6.1", "qualified_as": {"net spin moment": "in its own antiferromagnetic order"}, "values": {"magnetic order": "antiferromagnetic", "net spin moment": 0.0, "spin moment of Cr": 2.46}, "volume_above_measured_percent": 3.8}, {"method": "optB86b-vdW", "program": "VASP 6.6.1", "qualified_as": {"net spin moment": "in its own antiferromagnetic order"}, "values": {"magnetic order": "antiferromagnetic", "net spin moment": 0.0, "spin moment of Cr": 2.39}, "volume_above_measured_percent": 0.6}, {"method": "optB88-vdW", "program": "VASP 6.6.1", "qualified_as": {"net spin moment": "in its own antiferromagnetic order"}, "values": {"magnetic order": "antiferromagnetic", "net spin moment": 0.0, "spin moment of Cr": 2.4}, "volume_above_measured_percent": 1.3}, {"method": "PBE+D3", "program": "our DFT code", "qualified_as": {"net spin moment": "in its own antiferromagnetic order"}, "values": {"magnetic order": "antiferromagnetic", "net spin moment": 0.0, "spin moment of Cr": 2.38}, "volume_above_measured_percent": 0.6, "vCPU_hours": 2.0, "longest_run": "Our DFT code, PBE+D3 single point (80 atoms, 2×2×2 k-mesh, spin-polarised, light settings): 41 s on 4 vCPUs (AMD EPYC)"}, {"method": "rev-vdW-DF2", "program": "VASP 6.6.1", "qualified_as": {"net spin moment": "in its own antiferromagnetic order"}, "values": {"magnetic order": "antiferromagnetic", "net spin moment": 0.0, "spin moment of Cr": 2.39}, "volume_above_measured_percent": 0.8}, {"method": "revPBE+D3", "program": "our DFT code", "qualified_as": {"net spin moment": "in its own antiferromagnetic order"}, "values": {"magnetic order": "antiferromagnetic", "net spin moment": 0.0, "spin moment of Cr": 2.4}, "volume_above_measured_percent": 0.7, "vCPU_hours": 2.2, "longest_run": "Our DFT code, revPBE+D3 single point with band energies (80 atoms, 4×4×4 k-mesh, bands at 12 k-points, spin-polarised): 55 s on 16 vCPUs (AMD EPYC)"}, {"method": "rVV10", "program": "VASP 6.6.1", "qualified_as": {"net spin moment": "in its own antiferromagnetic order"}, "values": {"magnetic order": "antiferromagnetic", "net spin moment": 0.0, "spin moment of Cr": 2.38}, "volume_above_measured_percent": 2.8}, {"method": "vdW-DF-cx", "program": "VASP 6.6.1", "qualified_as": {"net spin moment": "in its own antiferromagnetic order"}, "values": {"magnetic order": "antiferromagnetic", "net spin moment": 0.0, "spin moment of Cr": 2.39}, "volume_above_measured_percent": -0.1}, {"method": "vdW-DF2", "program": "VASP 6.6.1", "qualified_as": {"net spin moment": "in its own antiferromagnetic order"}, "values": {"magnetic order": "antiferromagnetic", "net spin moment": 0.0, "spin moment of Cr": 2.43}, "volume_above_measured_percent": 6.3}, {"method": "vdW-DF3-opt2", "program": "VASP 6.6.1", "qualified_as": {"net spin moment": "in its own antiferromagnetic order"}, "values": {"magnetic order": "antiferromagnetic", "net spin moment": 0.0, "spin moment of Cr": 2.38}, "volume_above_measured_percent": 0.3}], "meta-GGAs": [{"method": "LAK", "program": "VASP 6.6.1", "qualified_as": {"net spin moment": "in its own antiferromagnetic order"}, "values": {"magnetic order": "antiferromagnetic", "net spin moment": 0.0, "spin moment of Cr": 2.47}, "volume_above_measured_percent": 1.7}, {"method": "MS2", "program": "VASP 6.6.1", "qualified_as": {"net spin moment": "in its own antiferromagnetic order"}, "values": {"magnetic order": "antiferromagnetic", "net spin moment": 0.0, "spin moment of Cr": 2.4}, "volume_above_measured_percent": 0.1}, {"method": "revTPSS", "program": "VASP 6.6.1", "qualified_as": {"net spin moment": "in its own antiferromagnetic order"}, "values": {"magnetic order": "antiferromagnetic", "net spin moment": 0.0, "spin moment of Cr": 2.39}, "volume_above_measured_percent": 1.0}, {"method": "r²SCAN", "program": "our DFT code", "qualified_as": {"net spin moment": "in its own antiferromagnetic order"}, "values": {"magnetic order": "antiferromagnetic", "net spin moment": 0.0, "spin moment of Cr": 2.44}, "volume_above_measured_percent": 0.1, "vCPU_hours": 2.6, "longest_run": "Our DFT code, r²SCAN single point (80 atoms, 4×4×4 k-mesh, spin-polarised): 76 s on 16 vCPUs (AMD EPYC)"}, {"method": "r²SCAN", "program": "VASP 6.6.1", "qualified_as": {"net spin moment": "in its own antiferromagnetic order"}, "values": {"magnetic order": "antiferromagnetic", "net spin moment": 0.0, "spin moment of Cr": 2.44}, "volume_above_measured_percent": 0.1}, {"method": "r²SCAN+D3", "program": "our DFT code", "qualified_as": {"net spin moment": "in its own antiferromagnetic order"}, "values": {"magnetic order": "antiferromagnetic", "net spin moment": 0.0, "spin moment of Cr": 2.43}, "volume_above_measured_percent": -0.8, "vCPU_hours": 2.9, "longest_run": "Our DFT code, r²SCAN+D3 single point with band energies (80 atoms, 4×4×4 k-mesh, bands at 8 k-points, spin-polarised): 93 s on 16 vCPUs (AMD EPYC)"}, {"method": "r²SCAN+D4", "program": "our DFT code", "qualified_as": {"net spin moment": "in its own antiferromagnetic order"}, "values": {"magnetic order": "antiferromagnetic", "net spin moment": 0.0, "spin moment of Cr": 2.43}, "volume_above_measured_percent": -0.6, "vCPU_hours": 2.5, "longest_run": "Our DFT code, r²SCAN+D4 single point with band energies (80 atoms, 4×4×4 k-mesh, bands at 12 k-points, spin-polarised): 53 s on 16 vCPUs (AMD EPYC)"}, {"method": "r²SCAN+rVV10", "program": "our DFT code", "qualified_as": {"net spin moment": "in its own antiferromagnetic order"}, "values": {"magnetic order": "antiferromagnetic", "net spin moment": 0.0, "spin moment of Cr": 2.43}, "volume_above_measured_percent": -0.7, "vCPU_hours": 2.7, "longest_run": "Our DFT code, r²SCAN+rVV10 single point (80 atoms, 4×4×4 k-mesh, spin-polarised): 81 s on 16 vCPUs (AMD EPYC)"}, {"method": "SCAN", "program": "VASP 6.6.1", "qualified_as": {"net spin moment": "in its own antiferromagnetic order"}, "values": {"magnetic order": "antiferromagnetic", "net spin moment": 0.0, "spin moment of Cr": 2.42}, "volume_above_measured_percent": -0.5}], "functionals with a Hubbard U": [{"method": "PBE+U", "program": "our DFT code", "qualified_as": {"net spin moment": "in its own antiferromagnetic order"}, "values": {"magnetic order": "antiferromagnetic", "net spin moment": 0.0, "spin moment of Cr": 2.48}, "volume_above_measured_percent": 3.3, "vCPU_hours": 2.3, "longest_run": "Our DFT code, PBE+U single point (80 atoms, 2×2×2 k-mesh, spin-polarised, light settings): 53 s on 4 vCPUs (AMD EPYC)"}, {"method": "r²SCAN+U", "program": "our DFT code", "qualified_as": {"net spin moment": "in its own antiferromagnetic order"}, "values": {"magnetic order": "antiferromagnetic", "net spin moment": 0.0, "spin moment of Cr": 2.46}, "volume_above_measured_percent": 0.3, "vCPU_hours": 2.4, "H100_GPU_hours": 0.0026, "longest_run": "Our DFT code, r²SCAN+U single point (80 atoms, 2×2×2 k-mesh, spin-polarised, light settings): 1.8 min on 4 vCPUs (Intel Xeon 6975P-C)"}], "hybrid functionals": [{"method": "B3LYP", "program": "our DFT code", "qualified_as": {"net spin moment": "in its own antiferromagnetic order"}, "values": {"magnetic order": "antiferromagnetic", "net spin moment": 0.0, "spin moment of Cr": 2.47}, "volume_above_measured_percent": 2.4, "vCPU_hours": 15, "longest_run": "Our DFT code, B3LYP single point (80 atoms, 2×2×2 k-mesh, spin-polarised): 5.3 min on 32 vCPUs (AMD EPYC)"}, {"method": "HSE06", "program": "our DFT code", "qualified_as": {"net spin moment": "in its own antiferromagnetic order"}, "values": {"magnetic order": "antiferromagnetic", "net spin moment": 0.0, "spin moment of Cr": 2.47}, "volume_above_measured_percent": 0.1, "vCPU_hours": 20, "longest_run": "Our DFT code, HSE06 single point (80 atoms, 2×2×2 k-mesh, spin-polarised): 15 min on 32 vCPUs (AMD EPYC)"}, {"method": "HSE06+D3", "program": "our DFT code", "qualified_as": {"net spin moment": "in its own antiferromagnetic order"}, "values": {"magnetic order": "antiferromagnetic", "net spin moment": 0.0, "spin moment of Cr": 2.46}, "volume_above_measured_percent": -2.2, "vCPU_hours": 14, "longest_run": "Our DFT code, HSE06+D3 single point (80 atoms, 2×2×2 k-mesh, spin-polarised): 6.6 min on 32 vCPUs (AMD EPYC)"}, {"method": "HSEsol", "program": "our DFT code", "qualified_as": {"net spin moment": "in its own antiferromagnetic order"}, "values": {"magnetic order": "antiferromagnetic", "net spin moment": 0.0, "spin moment of Cr": 2.44}, "volume_above_measured_percent": -2.3, "vCPU_hours": 39, "longest_run": "Our DFT code, HSEsol relaxation (80 atoms, 2×2×2 k-mesh, spin-polarised, 5 steps): 18 min on 32 vCPUs (AMD EPYC)"}, {"method": "PBE0", "program": "our DFT code", "qualified_as": {"net spin moment": "in its own antiferromagnetic order"}, "values": {"magnetic order": "antiferromagnetic", "net spin moment": 0.0, "spin moment of Cr": 2.47}, "volume_above_measured_percent": 0.1, "vCPU_hours": 18, "longest_run": "Our DFT code, PBE0 single point (80 atoms, 2×2×2 k-mesh, spin-polarised): 9.6 min on 32 vCPUs (Intel Xeon)"}, {"method": "r²SCAN0", "program": "our DFT code", "qualified_as": {"magnetic order": "undecided", "net spin moment": "in its own antiferromagnetic order"}, "values": {"magnetic order": "antiferromagnetic", "net spin moment": 0.0, "spin moment of Cr": 2.48}, "volume_above_measured_percent": -1.3, "vCPU_hours": 20, "longest_run": "Our DFT code, r²SCAN0 single point (80 atoms, 2×2×2 k-mesh, spin-polarised): 11 min on 32 vCPUs (Intel Xeon)"}, {"method": "r²SCANh", "program": "our DFT code", "qualified_as": {"net spin moment": "in its own antiferromagnetic order"}, "values": {"magnetic order": "antiferromagnetic", "net spin moment": 0.0, "spin moment of Cr": 2.46}, "volume_above_measured_percent": -0.5, "vCPU_hours": 14, "longest_run": "Our DFT code, r²SCANh single point (80 atoms, 2×2×2 k-mesh, spin-polarised): 6.9 min on 32 vCPUs (Intel Xeon)"}]}, "without_a_value": [{"methods": ["OFR2 in VASP"], "why": "Our set-up doesn't run it."}]}